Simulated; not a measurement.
{"fragment": "SiH3SiH2", "formula": "Si2H5", "covered_by": "CO*, 4 in the cell, or 3.4 a nm²", "face": "CoSi(100)", "about": "Part of a network of reactions for the thermal atomic layer deposition of CoSi on itself. The slab was cut from the crystal at rev-vdW-DF2's lattice (a = 4.419 Å), and is 7.5 Å thick, with its lowest 50% of atoms held and Co and Si outermost. In rev-vdW-DF2 it had the lowest surface energy, by only 1 to 3%, of 29 endings of 6 low-index faces that aren't polar, each in its smallest cell, at chemical potentials midway between those of the film's equilibria with its two neighbouring solids. In rev-vdW-DF2's tests of this slab with Cl, CO and an adatom, a finer k-mesh than the energies' moved an energy of adsorption by up to 0.008 eV (0.5%), a wider cell (where the site was the same) by 0.005 eV (0.3%), and more held layers by 0.01 eV (0.7%), where the percentages are of those energies' mean size. The clean slab has no moment in rev-vdW-DF2, but r²SCAN+rVV10 has a magnetic state that is 20 meV an atom lower, which isn't used.", "method": "Plane-wave PAW DFT in our DFT code. rev-vdW-DF2 made the structures and vibrations, from starts that learned potentials proposed, and r²SCAN+rVV10, optB88-vdW and RPBE are single points on those structures. optB88-vdW is close kin to rev-vdW-DF2, so their agreement shows little. RPBE has no dispersion, so it binds large fragments too weakly, to the slab and to each other. A star marks what is adsorbed. Energies are electronic, with no zero-point energy unless they say so. PET-MAD ran with D3 dispersion. The slab is Co48Si48, with its lowest 48 atoms held, in a cell of 1.17 nm² by 25 Å, with a dipole correction. Its k-mesh is 2×2 shifted for structures and 3×3 for energies, which are extrapolated from a Gaussian smearing of 0.2 eV. Each energy had a search for lower electronic states. rev-vdW-DF2's also tested for a magnet, and the other methods have spin only where it found one. In a bond or a structure the slab's atoms are marked (s) and the layer's (l), and z is from the slab's highest atom under the layer alone. Atoms count as bonded within 1.22 times the sum of their covalent radii plus 0.1 Å, and hollows of different stacking aren't told apart. Wavenumbers are with the slab held still, so by the reduced mass the stretch of a bond to one of its atoms is too low, by up to about half where that atom is much the lighter. The layer is held still too, so the stretch of a heavy atom's bond to one of its light atoms can be several times too low. The layer's copies are spectators, and whatever the equation names is added to them. Every structure has that same count, which stay whole on the slab but are arranged anew, and its energy is taken against the layer alone, as its own search arranged it, which needn't be the lowest way. What is added can squeeze the spectators into the rest of a small cell, which can cost more than on a wide face at this coverage. Only a metal atom that is added, bare or in a complex, may bond to spectators, and not if one of its ligands is their like. Any other bond to one counts as another species, and so as another step. Whether such a layer would form, or last at a process's temperature, isn't tested here.", "the_layer_alone_in_rev-vdW-DF2": {"copies_by_their_bonds": {"C to 1 Co": 4}}, "known_errors": ["Against 9 binding energies of H, O and small molecules on Ru, Rh and Ir, derived from measurements, the mean absolute error was 0.33 eV (29% of the mean size) in rev-vdW-DF2, 0.49 (43%) in r²SCAN+rVV10, 0.33 (29%) in optB88-vdW and 0.29 (25%) in RPBE. In rev-vdW-DF2, all of them were too strong. RPBE's error is mostly that of NH₃ and two alkanes, which it binds too weakly or not at all. In rev-vdW-DF2, 7 differences between them of over 0.2 eV (0.61 on average) were 25% off, and 100% had the right sign. So rev-vdW-DF2 missed our pass mark (0.2 eV and 25%, with differences under 50% off and 85% right in sign). Trends between faces are barely tested. No measured case had a halogen, a precursor or a large ligand, or was on Mo or a compound.", "That check is of clean faces. Among spectators only two values were checked, water's binding among O on Ru and CO's barrier to burning among O on Rh (with 0.44 of a layer, against the measured 0.5), and the mean absolute error was 0.18 eV (20% of the mean size) in rev-vdW-DF2, 0.33 (37%) in r²SCAN+rVV10, 0.18 (21%) in optB88-vdW and 0.27 (30%) in RPBE. These are too few for a pass.", "A lower arrangement may exist. A fragment that is no step's reactant has seldom had such a start.", "Of 161 random states and tops on covered faces, a search twice as long from another seed found one lower by over 0.1 eV for 29 (18%), by 1.12 eV at most, and only a higher one for 25. It found one for 1 of the 2 that had none.", "In 14 random cases with no spin in the narrower cells, VASP's r²SCAN+rVV10 gave the saddles' heights over their two ends within 0.008 eV of this program's on average (1.0% of their mean size), and 0.04 eV at worst."], "search": "The learned potential PET-MAD relaxed 68 starts, and then 32 changes to the lowest. Some were set aside, as it bonded to a spectator (5 starts); it broke up (2 starts). Another learned potential relaxed the lowest again. DFT relaxed 4 of the proposed structures.", "reaction": "2 SiH4(g) → SiH3SiH2* + 1.5 H2(g)", "its_energy_eV": {"covered": {"rev-vdW-DF2": -2.54, "r²SCAN+rVV10": -2.9, "optB88-vdW": -2.24, "RPBE": -1.5, "range": "1.40 eV, 61% of their mean size (0.66 eV without RPBE)", "signs": "agree"}, "clean": {"rev-vdW-DF2": -2.43, "r²SCAN+rVV10": -2.8, "optB88-vdW": -2.12, "RPBE": -1.5}}, "rise_from_the_clean_face_eV": {"rev-vdW-DF2": -0.11, "r²SCAN+rVV10": -0.1, "optB88-vdW": -0.13, "RPBE": 0.01, "range": "0.14 eV, of values near zero (0.03 eV without RPBE)", "signs": "too near zero to tell"}, "in_rev-vdW-DF2": {"bonded": "Si to 2 Co and 3 Si; H to 1 Co (×2); Si to 1 Co and 1 Si", "bonded_on_the_clean_face": "Si to 2 Co and 3 Si; H to 1 Co (×2); Si to 1 Co and 1 Si", "bonds_to_the_slab_Å": {"Si1–Co(s)": [2.29, 2.4], "Si1–Si(s)": [2.78, 2.81, 2.87], "H2–Co(s)": [1.57], "Si4–Co(s)": [2.31], "Si4–Si(s)": [2.87], "H5–Co(s)": [1.53]}, "own_bonds_Å": {"Si1–H2": 1.78, "Si1–H3": 1.5, "Si1–Si4": 2.4, "Si4–H5": 1.8, "Si4–H6": 1.5, "Si4–H7": 1.5}, "bader_charge_e": 0.12, "bader_charges_e": {"Si1": 1.03, "H2": -0.37, "H3": -0.62, "Si4": 1.66, "H5": -0.33, "H6": -0.63, "H7": -0.62}, "work_function_eV": {"the_layer_alone": 5.53, "with_it": 5.45}, "wavenumbers_cm-1": "100 155 194 253 284 379 434 450 478 612 634 657 677 852 876 905 1675 1787 2080 2113 2119", "to_the_nearest_spectators_Å": ["Si1–C(l) 3.59", "H5–C(l) 4.04", "Si4–C(l) 4.29"], "structure_Å": "Si1 0.00 0.00 1.37; H2 -1.76 0.20 1.52; H3 0.20 -1.02 2.44; Si4 0.78 2.17 2.04; H5 1.55 3.66 1.38; H6 1.88 1.97 3.04; H7 -0.36 2.83 2.76; Co(s) 0.69 -0.60 -0.85; Si(s) -0.39 1.66 -0.83; Si(s) -0.91 -2.19 -0.14; Si(s) 2.26 0.98 -0.11; Co(s) -1.81 0.00 -0.03; Co(s) 1.25 3.12 -0.02; C(l) 1.45 -3.26 1.75; C(l) 4.54 6.35 1.75; C(l) 4.50 0.05 1.76"}, "run_times": ["a search for a fragment's layers with the learned potential PET-MAD (132 atoms): 5,881 s on 16 vCPUs (AMD EPYC).", "anneals by molecular dynamics, and relaxations with a learned potential, and not DFT (104 atoms): 109 s on one shared H100.", "relaxations with a learned potential, and not DFT, 2 runs (104 to 111 atoms): 1 s each on one shared H100.", "rev-vdW-DF2 relaxation of a slab in our DFT code, 8 runs (104 to 111 atoms): 105 to 282 s each on 16 vCPUs (AMD EPYC, Intel Xeon).", "rev-vdW-DF2 single point on a slab in our DFT code, with a search for lower electronic states, 3 runs (104 to 111 atoms): 33 to 988 s each on 16 vCPUs (AMD EPYC, Intel Xeon).", "a search for a fragment's poses with the learned potential PET-MAD (103 atoms): 311 s on 16 vCPUs (AMD EPYC).", "a search for a fragment's poses among spectators with the learned potential PET-MAD (111 atoms): 516 s on 16 vCPUs (AMD EPYC).", "r²SCAN+rVV10 single point on a slab in our DFT code, with a search for lower electronic states, 2 runs (104 to 111 atoms): 232 to 443 s each on 16 vCPUs (AMD EPYC, Intel Xeon).", "optB88-vdW single point on a slab in our DFT code, with a search for lower electronic states, 2 runs (104 to 111 atoms): 102 to 113 s each on 16 vCPUs (AMD EPYC, Intel Xeon).", "RPBE single point on a slab in our DFT code, with a search for lower electronic states, 2 runs (104 to 111 atoms): 40 to 71 s each on 16 vCPUs (AMD EPYC).", "rev-vdW-DF2 force constants of an adsorbate by finite differences in our DFT code, 2 runs (111 atoms): 503 s each on 16 vCPUs (AMD EPYC, Intel Xeon)."]}